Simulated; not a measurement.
{"material": "amorphous Ga₀.₉Sc₀.₁O₁.₅ on 4H-SiC", "family": "amorphous insulators on GaN and silicon carbide", "design": {"channel": "4H-SiC", "host": "Ga", "guest": "Sc", "share": 0.1, "nitrogen": 0}, "what": "one periodic stack of amorphous Ga₀.₉Sc₀.₁O₁.₅ and 4H-SiC(0001), with two interfaces", "formula": "Ga41Sc5C120H24O81Si120", "method": "Quenched from the melt with the learned potential PET-MAD, and partly relaxed in r²SCAN with the channel's inner planes held. The barriers use this stack's line-up, HSE06 edges for the channel, and dielectric-dependent PBE0 edges for the vibrating glass. The channel is two mirrored halves, whose backs are capped with hydrogen and face each other across a gap.", "check_against_measurements": {"summary": "Barriers for holes were compared with 18 photoemission values from three groups, mostly of simple oxides on GaN. A change of insulator within one group's values was 0.63 eV off, against 1.03 eV for predicting no change, but among the metal oxides alone it was hardly better than predicting no change. Barriers for electrons failed the same check (1.6 eV off, no better than no change), and oxynitrides, the interface's own dipole and the other properties are unchecked.", "properties": {"barrier for holes": {"bar": "missed, with an error in a change of 0.63 eV, where 0.5 was allowed and predicting no change gives 1.03", "least_change_taken_as_resolved": "0.65 eV"}}, "failed": {"barrier for electrons": "an error in a change of 1.63 eV, against a bar of 0.50 and 1.60 for predicting no change"}}, "known_limit": "Against 12 measured cases on GaN and SiC, ten of this method's conduction edges were within about 0.8 eV, as often high as low. MgO's was about 3 eV too low, and that of an oxide of Al and Ti 1.5 eV too high. So a change in the barrier for electrons between insulators was no better than predicting none.", "caveats": ["By our own rule, a cell is partly crystallised if its cations' strongest Bragg peak is over half a perfect crystal's. Glassy ones have 0.15 to 0.4 of it, and some lie between.", "The hybrid's gaps of these glasses can miss those of real films by about 2 eV either way. Silica's is 9.9 eV against a measured 8.9 (Afanas'ev and Stesmans, 2000), and MgO's barriers on GaN are 2.3 eV for holes and 0.1 for electrons, against a measured 1.2 and 2.8 (Supardan and colleagues, 2019)."], "quench_ps": 13.8, "partly_crystallised": false, "strongest_bragg_peak_of_the_cations": 0.405, "barriers_ev": {"electrons": -0.397, "holes": 2.128}, "r2scan_gap_at_one_k_point_ev": 2.258, "largest_force_left_ev_angstrom": 0.073, "structure_from_learned_potential": {"lattice_angstrom": [[9.228, 5.328, 0.0], [-9.228, 5.328, 0.0], [0.0, 0.0, 44.862]], "sites_fractional": [["Si", 0.0027, 0.5025, 0.6106], ["Si", 0.1652, 0.8323, 0.6109], ["Si", 0.0034, 0.0031, 0.611], ["Si", 0.1686, 0.3312, 0.6128], ["Si", 0.3313, 0.6681, 0.6131], ["Si", 0.3375, 0.1704, 0.6108], ["Si", 0.5033, 0.5037, 0.6109], ["Si", 0.6687, 0.8352, 0.6118], ["Si", 0.4988, 0.002, 0.6122], ["Si", 0.6699, 0.3358, 0.6088], ["Si", 0.8344, 0.6694, 0.6114], ["Si", 0.8343, 0.1675, 0.6103], ["C", 0.1673, 0.668, 0.5968], ["C", 0.3323, 0.0007, 0.5973], ["C", 0.1697, 0.1674, 0.597], ["C", 0.3341, 0.5015, 0.5984], ["C", 0.5006, 0.8346, 0.5984], ["C", 0.5024, 0.3361, 0.5965], ["C", 0.6685, 0.6694, 0.5969], ["C", 0.8353, 0.0015, 0.5973], ["C", 0.6672, 0.1671, 0.5966], ["C", 0.8362, 0.5034, 0.5966], ["C", 0.0005, 0.835, 0.597], ["C", 0.0024, 0.3346, 0.5974], ["Si", 0.1669, 0.6668, 0.5549], ["Si", 0.3329, 1.0, 0.5551], ["Si", 0.1671, 0.1668, 0.555], ["Si", 0.3332, 0.5004, 0.5557], ["Si", 0.4999, 0.8333, 0.5557], ["Si", 0.5, 0.3338, 0.5545], ["Si", 0.6668, 0.6672, 0.5549], ["Si", 0.8335, 0.0001, 0.555], ["Si", 0.6665, 0.1663, 0.5547], ["Si", 0.8341, 0.5009, 0.5546], ["Si", 0.0, 0.8336, 0.5549], ["Si", 0.0007, 0.3337, 0.5551], ["C", 0.1667, 0.5, 0.5408], ["C", 0.3333, 0.8333, 0.5408], ["C", 0.1667, 1.0, 0.5408], ["C", 0.3333, 0.3333, 0.5408], ["C", 0.5, 0.6667, 0.5408], ["C", 0.5, 0.1667, 0.5408], ["C", 0.6667, 0.5, 0.5408], ["C", 0.8333, 0.8333, 0.5408], ["C", 0.6667, 1.0, 0.5408], ["C", 0.8333, 0.3333, 0.5408], ["C", 0.0, 0.6667, 0.5408], ["C", 0.0, 0.1667, 0.5408], ["Si", 0.1667, 0.5, 0.4986], ["Si", 0.3333, 0.8333, 0.4986], ["Si", 0.1667, 1.0, 0.4986], ["Si", 0.3333, 0.3333, 0.4986], ["Si", 0.5, 0.6667, 0.4986], ["Si", 0.5, 0.1667, 0.4986], ["Si", 0.6667, 0.5, 0.4986], ["Si", 0.8333, 0.8333, 0.4986], ["Si", 0.6667, 1.0, 0.4986], ["Si", 0.8333, 0.3333, 0.4986], ["Si", 0.0, 0.6667, 0.4986], ["Si", 0.0, 0.1667, 0.4986], ["C", 0.1667, 0.6667, 0.4845], ["C", 0.3333, 0.0, 0.4845], ["C", 0.1667, 0.1667, 0.4845], ["C", 0.3333, 0.5, 0.4845], ["C", 0.5, 0.8333, 0.4845], ["C", 0.5, 0.3333, 0.4845], ["C", 0.6667, 0.6667, 0.4845], ["C", 0.8333, 0.0, 0.4845], ["C", 0.6667, 0.1667, 0.4845], ["C", 0.8333, 0.5, 0.4845], ["C", 0.0, 0.8333, 0.4845], ["C", 0.0, 0.3333, 0.4845], ["Si", 0.1667, 0.6667, 0.4425], ["Si", 0.3333, 0.0, 0.4425], ["Si", 0.1667, 0.1667, 0.4425], ["Si", 0.3333, 0.5, 0.4425], ["Si", 0.5, 0.8333, 0.4425], ["Si", 0.5, 0.3333, 0.4425], ["Si", 0.6667, 0.6667, 0.4425], ["Si", 0.8333, 0.0, 0.4425], ["Si", 0.6667, 0.1667, 0.4425], ["Si", 0.8333, 0.5, 0.4425], ["Si", 0.0, 0.8333, 0.4425], ["Si", 0.0, 0.3333, 0.4425], ["C", 1.0, 0.5, 0.4286], ["C", 0.1667, 0.8333, 0.4286], ["C", 0.0, 0.0, 0.4286], ["C", 0.1667, 0.3333, 0.4286], ["C", 0.3333, 0.6667, 0.4286], ["C", 0.3333, 0.1667, 0.4286], ["C", 0.5, 0.5, 0.4286], ["C", 0.6667, 0.8333, 0.4286], ["C", 0.5, 1.0, 0.4286], ["C", 0.6667, 0.3333, 0.4286], ["C", 0.8333, 0.6667, 0.4286], ["C", 0.8333, 0.1667, 0.4286], ["Si", 1.0, 0.5, 0.3864], ["Si", 0.1667, 0.8333, 0.3864], ["Si", 0.0, 0.0, 0.3864], ["Si", 0.1667, 0.3333, 0.3864], ["Si", 0.3333, 0.6667, 0.3864], ["Si", 0.3333, 0.1667, 0.3864], ["Si", 0.5, 0.5, 0.3864], ["Si", 0.6667, 0.8333, 0.3864], ["Si", 0.5, 1.0, 0.3864], ["Si", 0.6667, 0.3333, 0.3864], ["Si", 0.8333, 0.6667, 0.3864], ["Si", 0.8333, 0.1667, 0.3864], ["C", 0.1667, 0.6667, 0.3723], ["C", 0.3333, 0.0, 0.3723], ["C", 0.1667, 0.1667, 0.3723], ["C", 0.3333, 0.5, 0.3723], ["C", 0.5, 0.8333, 0.3723], ["C", 0.5, 0.3333, 0.3723], ["C", 0.6667, 0.6667, 0.3723], ["C", 0.8333, 0.0, 0.3723], ["C", 0.6667, 0.1667, 0.3723], ["C", 0.8333, 0.5, 0.3723], ["C", 0.0, 0.8333, 0.3723], ["C", 0.0, 0.3333, 0.3723], ["H", 0.1667, 0.6667, 0.3484], ["H", 0.3333, 0.0, 0.3484], ["H", 0.1667, 0.1667, 0.3484], ["H", 0.3333, 0.5, 0.3484], ["H", 0.5, 0.8333, 0.3484], ["H", 0.5, 0.3333, 0.3484], ["H", 0.6667, 0.6667, 0.3484], ["H", 0.8333, 0.0, 0.3484], ["H", 0.6667, 0.1667, 0.3484], ["H", 0.8333, 0.5, 0.3484], ["H", 0.0, 0.8333, 0.3484], ["H", 0.0, 0.3333, 0.3484], ["Si", 0.9964, 0.5041, 0.9996], ["Si", 0.1657, 0.8336, 0.9987], ["Si", 0.9988, 0.0039, 0.0003], ["Si", 0.1665, 0.3386, 0.9995], ["Si", 0.3342, 0.6709, 0.9993], ["Si", 0.3271, 0.1686, 0.9993], ["Si", 0.4974, 0.5042, 0.999], ["Si", 0.6678, 0.8356, 0.0007], ["Si", 0.4993, 0.0016, 0.0002], ["Si", 0.6643, 0.3345, 0.0011], ["Si", 0.8303, 0.6674, 0.9994], ["Si", 0.8308, 0.1672, 0.0003], ["C", 0.1665, 0.6678, 0.0137], ["C", 0.332, 0.0028, 0.013], ["C", 0.1641, 0.17, 0.0143], ["C", 0.3326, 0.5038, 0.0136], ["C", 0.5002, 0.8355, 0.0139], ["C", 0.4967, 0.3356, 0.0131], ["C", 0.6645, 0.6678, 0.0139], ["C", 0.8323, 0.0019, 0.0145], ["C", 0.665, 0.1683, 0.0143], ["C", 0.8301, 0.5016, 0.0143], ["C", 0.9985, 0.8351, 0.013], ["C", 0.998, 0.336, 0.013], ["Si", 0.1668, 0.6668, 0.0557], ["Si", 0.3329, 0.0005, 0.0556], ["Si", 0.1663, 0.1672, 0.0561], ["Si", 0.3332, 0.5008, 0.0558], ["Si", 0.4998, 0.8335, 0.0561], ["Si", 0.4992, 0.3338, 0.0557], ["Si", 0.6662, 0.6666, 0.056], ["Si", 0.8332, 0.0003, 0.0564], ["Si", 0.6664, 0.1669, 0.0563], ["Si", 0.833, 0.5005, 0.0562], ["Si", 0.9998, 0.8335, 0.0555], ["Si", 0.9999, 0.3339, 0.0556], ["C", 0.1667, 0.5, 0.07], ["C", 0.3333, 0.8333, 0.07], ["C", 0.1667, 1.0, 0.07], ["C", 0.3333, 0.3333, 0.07], ["C", 0.5, 0.6667, 0.07], ["C", 0.5, 0.1667, 0.07], ["C", 0.6667, 0.5, 0.07], ["C", 0.8333, 0.8333, 0.07], ["C", 0.6667, 1.0, 0.07], ["C", 0.8333, 0.3333, 0.07], ["C", 0.0, 0.6667, 0.07], ["C", 0.0, 0.1667, 0.07], ["Si", 0.1667, 0.5, 0.1122], ["Si", 0.3333, 0.8333, 0.1122], ["Si", 0.1667, 1.0, 0.1122], ["Si", 0.3333, 0.3333, 0.1122], ["Si", 0.5, 0.6667, 0.1122], ["Si", 0.5, 0.1667, 0.1122], ["Si", 0.6667, 0.5, 0.1122], ["Si", 0.8333, 0.8333, 0.1122], ["Si", 0.6667, 1.0, 0.1122], ["Si", 0.8333, 0.3333, 0.1122], ["Si", 0.0, 0.6667, 0.1122], ["Si", 0.0, 0.1667, 0.1122], ["C", 0.1667, 0.6667, 0.1263], ["C", 0.3333, 0.0, 0.1263], ["C", 0.1667, 0.1667, 0.1263], ["C", 0.3333, 0.5, 0.1263], ["C", 0.5, 0.8333, 0.1263], ["C", 0.5, 0.3333, 0.1263], ["C", 0.6667, 0.6667, 0.1263], ["C", 0.8333, 0.0, 0.1263], ["C", 0.6667, 0.1667, 0.1263], ["C", 0.8333, 0.5, 0.1263], ["C", 0.0, 0.8333, 0.1263], ["C", 0.0, 0.3333, 0.1263], ["Si", 0.1667, 0.6667, 0.1684], ["Si", 0.3333, 0.0, 0.1684], ["Si", 0.1667, 0.1667, 0.1684], ["Si", 0.3333, 0.5, 0.1684], ["Si", 0.5, 0.8333, 0.1684], ["Si", 0.5, 0.3333, 0.1684], ["Si", 0.6667, 0.6667, 0.1684], ["Si", 0.8333, 0.0, 0.1684], ["Si", 0.6667, 0.1667, 0.1684], ["Si", 0.8333, 0.5, 0.1684], ["Si", 0.0, 0.8333, 0.1684], ["Si", 0.0, 0.3333, 0.1684], ["C", 1.0, 0.5, 0.1823], ["C", 0.1667, 0.8333, 0.1823], ["C", 0.0, 0.0, 0.1823], ["C", 0.1667, 0.3333, 0.1823], ["C", 0.3333, 0.6667, 0.1823], ["C", 0.3333, 0.1667, 0.1823], ["C", 0.5, 0.5, 0.1823], ["C", 0.6667, 0.8333, 0.1823], ["C", 0.5, 1.0, 0.1823], ["C", 0.6667, 0.3333, 0.1823], ["C", 0.8333, 0.6667, 0.1823], ["C", 0.8333, 0.1667, 0.1823], ["Si", 1.0, 0.5, 0.2245], ["Si", 0.1667, 0.8333, 0.2245], ["Si", 0.0, 0.0, 0.2245], ["Si", 0.1667, 0.3333, 0.2245], ["Si", 0.3333, 0.6667, 0.2245], ["Si", 0.3333, 0.1667, 0.2245], ["Si", 0.5, 0.5, 0.2245], ["Si", 0.6667, 0.8333, 0.2245], ["Si", 0.5, 1.0, 0.2245], ["Si", 0.6667, 0.3333, 0.2245], ["Si", 0.8333, 0.6667, 0.2245], ["Si", 0.8333, 0.1667, 0.2245], ["C", 0.1667, 0.6667, 0.2386], ["C", 0.3333, 0.0, 0.2386], ["C", 0.1667, 0.1667, 0.2386], ["C", 0.3333, 0.5, 0.2386], ["C", 0.5, 0.8333, 0.2386], ["C", 0.5, 0.3333, 0.2386], ["C", 0.6667, 0.6667, 0.2386], ["C", 0.8333, 0.0, 0.2386], ["C", 0.6667, 0.1667, 0.2386], ["C", 0.8333, 0.5, 0.2386], ["C", 0.0, 0.8333, 0.2386], ["C", 0.0, 0.3333, 0.2386], ["H", 0.1667, 0.6667, 0.2624], ["H", 0.3333, 0.0, 0.2624], ["H", 0.1667, 0.1667, 0.2624], ["H", 0.3333, 0.5, 0.2624], ["H", 0.5, 0.8333, 0.2624], ["H", 0.5, 0.3333, 0.2624], ["H", 0.6667, 0.6667, 0.2624], ["H", 0.8333, 0.0, 0.2624], ["H", 0.6667, 0.1667, 0.2624], ["H", 0.8333, 0.5, 0.2624], ["H", 0.0, 0.8333, 0.2624], ["H", 0.0, 0.3333, 0.2624], ["O", 0.1516, 0.8205, 0.6478], ["O", 0.6822, 0.8372, 0.6485], ["O", 0.5225, 0.7087, 0.915], ["O", 0.3397, 0.5076, 0.8703], ["O", 0.25, 0.5714, 0.8117], ["Sc", 0.3268, 0.5171, 0.9259], ["Ga", 0.8289, 0.1714, 0.7224], ["Ga", 0.4842, 0.8513, 0.9354], ["O", 0.9756, 0.1505, 0.6974], ["O", 0.6792, 0.342, 0.6459], ["O", 0.9523, 0.8584, 0.8566], ["O", 0.664, 0.0145, 0.9174], ["Ga", 0.6398, 0.8089, 0.8796], ["Ga", 0.0698, 0.4584, 0.8288], ["O", 0.2774, 0.3362, 0.7056], ["Sc", 0.4896, 0.3305, 0.935], ["O", 0.1698, 0.6894, 0.7596], ["Ga", 0.9985, 0.8327, 0.6722], ["O", 0.3071, 0.3143, 0.9138], ["O", 0.6885, 0.0077, 0.6999], ["O", 0.0307, 0.2615, 0.8115], ["O", 0.3766, 0.9121, 0.8019], ["O", 0.5048, 0.2131, 0.6971], ["Sc", 0.8667, 0.2319, 0.7841], ["O", 0.8234, 0.8601, 0.7925], ["O", 0.1713, 0.1854, 0.7636], ["O", 0.5308, 0.6835, 0.703], ["O", 0.3138, 0.1796, 0.9629], ["O", 0.6031, 0.1216, 0.856], ["O", 0.783, 0.998, 0.8653], ["Ga", 0.6678, 0.883, 0.7794], ["Ga", 0.1646, 0.3985, 0.7257], ["Ga", 0.4261, 0.6082, 0.8332], ["Ga", 0.358, 0.2041, 0.7605], ["O", 0.6355, 0.6915, 0.8485], ["Ga", 0.5116, 0.8479, 0.7101], ["O", 0.3363, 0.0225, 0.7502], ["O", 0.0538, 0.7209, 0.7008], ["Ga", 0.9465, 0.0005, 0.8809], ["O", 0.9897, 0.3358, 0.746], ["O", 0.6937, 0.524, 0.8121], ["Ga", 0.1515, 0.186, 0.6784], ["O", 0.143, 0.1387, 0.864], ["Ga", 0.8263, 0.5019, 0.9355], ["Sc", 0.7867, 0.1792, 0.88], ["O", 0.9627, 0.351, 0.8633], ["Ga", 0.5079, 0.0442, 0.7705], ["O", 0.9833, 0.6303, 0.9119], ["Ga", 0.6738, 0.6776, 0.6756], ["O", 0.4624, 0.2922, 0.8599], ["O", 0.6613, 0.3275, 0.9638], ["Ga", 0.1445, 0.9785, 0.8466], ["Ga", 0.5303, 0.3527, 0.6684], ["O", 0.8156, 0.656, 0.9629], ["Ga", 0.5193, 0.3557, 0.8191], ["O", 0.845, 0.837, 0.6926], ["Ga", 0.1462, 0.6819, 0.938], ["Sc", 0.1626, 0.8481, 0.7863], ["O", 0.1253, 0.6287, 0.8583], ["Ga", 0.1913, 0.895, 0.7222], ["O", 0.2943, 0.9617, 0.8636], ["O", 0.3534, 0.3773, 0.8191], ["O", 0.5131, 0.0023, 0.9635], ["O", 0.8308, 0.1686, 0.6472], ["Ga", 0.1488, 0.1849, 0.941], ["O", 0.3142, 0.6686, 0.6489], ["O", 0.6252, 0.5003, 0.6978], ["Ga", 0.8389, 0.3348, 0.6639], ["Ga", 0.1798, 0.6744, 0.6739], ["O", 0.0052, 0.0044, 0.6482], ["Ga", 0.8082, 0.7388, 0.8255], ["O", 0.816, 0.1532, 0.9638], ["O", 0.1867, 0.0153, 0.6907], ["O", 0.4655, 0.8097, 0.8566], ["O", 0.4963, 0.5107, 0.9619], ["O", 0.5088, 0.8673, 0.7522], ["Ga", 0.1777, 0.2266, 0.8049], ["O", 0.4747, 0.2058, 0.7933], ["O", 0.1577, 0.0326, 0.8078], ["Ga", 0.6644, 0.1717, 0.9394], ["O", 0.9886, 0.128, 0.9138], ["Ga", 0.2881, 0.7818, 0.8729], ["O", 0.9969, 0.0221, 0.9637], ["O", 0.9859, 0.5196, 0.9637], ["O", 0.8375, 0.6795, 0.648], ["O", 0.8053, 0.3263, 0.9142], ["O", 0.5235, 0.5066, 0.6474], ["Ga", 0.8258, 0.0031, 0.9391], ["Ga", 0.8257, 0.9928, 0.675], ["Ga", 0.9789, 0.9883, 0.7645], ["O", 0.8423, 0.0473, 0.7561], ["O", 0.3185, 0.812, 0.9133], ["O", 0.3435, 0.8654, 0.6986], ["O", 0.4915, 0.0107, 0.6478], ["Ga", 0.4616, 0.1348, 0.8767], ["O", 0.9973, 0.5006, 0.6477], ["Ga", 0.5246, 0.9644, 0.8295], ["O", 0.3448, 0.6813, 0.9622], ["Ga", 0.6597, 0.3446, 0.727], ["O", 0.1774, 0.3467, 0.963], ["O", 0.6668, 0.041, 0.8001], ["Ga", 0.8482, 0.5389, 0.7898], ["Ga", 0.0152, 0.5613, 0.7312], ["O", 0.1306, 0.5305, 0.7041], ["O", 0.1549, 0.5227, 0.9177], ["O", 0.6788, 0.8371, 0.9636], ["Ga", 0.3833, 0.043, 0.6754], ["O", 0.9068, 0.4166, 0.8049], ["O", 0.5078, 0.3754, 0.746], ["Ga", 0.6821, 0.6795, 0.9361], ["O", 0.3574, 0.1874, 0.6479], ["O", 0.5047, 0.1689, 0.9159], ["Ga", 0.4606, 0.4955, 0.7217], ["O", 0.5089, 0.7179, 0.7967], ["Ga", 0.0175, 0.5011, 0.8898], ["Ga", 0.3343, 0.6657, 0.7742], ["O", 0.9702, 0.7184, 0.8069], ["O", 0.677, 0.1951, 0.7512], ["O", 0.8359, 0.509, 0.7487], ["O", 0.6636, 0.5096, 0.9186], ["O", 0.3297, 0.5235, 0.7483], ["O", 0.7981, 0.8462, 0.9108], ["O", 0.0521, 0.8767, 0.7514], ["Ga", 0.3063, 0.3232, 0.8694], ["O", 0.1668, 0.3135, 0.6483], ["O", 0.8122, 0.3315, 0.7032], ["O", 0.1693, 0.8282, 0.9631]]}, "structure_after_r2scan": {"lattice_angstrom": [[9.228, 5.328, 0.0], [-9.228, 5.328, 0.0], [0.0, 0.0, 44.862]], "sites_fractional": [["Si", 0.0028, 0.5009, 0.6102], ["Si", 0.1653, 0.8304, 0.6106], ["Si", 0.0048, 0.0022, 0.6107], ["Si", 0.169, 0.3309, 0.6123], ["Si", 0.3322, 0.6665, 0.6128], ["Si", 0.3374, 0.1696, 0.611], ["Si", 0.5041, 0.5024, 0.6109], ["Si", 0.6698, 0.8342, 0.6117], ["Si", 0.4991, 0.0009, 0.612], ["Si", 0.6706, 0.3345, 0.6089], ["Si", 0.8351, 0.6682, 0.6112], ["Si", 0.8347, 0.166, 0.6101], ["C", 0.1678, 0.6665, 0.5967], ["C", 0.3324, 0.9999, 0.5975], ["C", 0.1702, 0.1669, 0.5969], ["C", 0.3351, 0.5007, 0.5983], ["C", 0.5015, 0.8338, 0.5985], ["C", 0.5029, 0.3347, 0.5967], ["C", 0.6689, 0.6683, 0.5969], ["C", 0.8363, 0.0005, 0.5973], ["C", 0.6676, 0.166, 0.5966], ["C", 0.8364, 0.5023, 0.5966], ["C", 0.0011, 0.8341, 0.597], ["C", 0.0025, 0.3336, 0.5972], ["Si", 0.1669, 0.6664, 0.5548], ["Si", 0.3328, 0.9998, 0.5551], ["Si", 0.1674, 0.1665, 0.5549], ["Si", 0.3335, 0.5003, 0.5556], ["Si", 0.5001, 0.8331, 0.5557], ["Si", 0.5001, 0.3334, 0.5546], ["Si", 0.6669, 0.667, 0.5549], ["Si", 0.8337, 1.0, 0.5549], ["Si", 0.6666, 0.1661, 0.5547], ["Si", 0.8341, 0.5007, 0.5546], ["Si", 0.0001, 0.8335, 0.5548], ["Si", 0.0007, 0.3335, 0.555], ["C", 0.1667, 0.5, 0.5408], ["C", 0.3333, 0.8333, 0.5408], ["C", 0.1667, 1.0, 0.5408], ["C", 0.3333, 0.3333, 0.5408], ["C", 0.5, 0.6667, 0.5408], ["C", 0.5, 0.1667, 0.5408], ["C", 0.6667, 0.5, 0.5408], ["C", 0.8333, 0.8333, 0.5408], ["C", 0.6667, 1.0, 0.5408], ["C", 0.8333, 0.3333, 0.5408], ["C", 0.0, 0.6667, 0.5408], ["C", 0.0, 0.1667, 0.5408], ["Si", 0.1667, 0.5, 0.4986], ["Si", 0.3333, 0.8333, 0.4986], ["Si", 0.1667, 1.0, 0.4986], ["Si", 0.3333, 0.3333, 0.4986], ["Si", 0.5, 0.6667, 0.4986], ["Si", 0.5, 0.1667, 0.4986], ["Si", 0.6667, 0.5, 0.4986], ["Si", 0.8333, 0.8333, 0.4986], ["Si", 0.6667, 1.0, 0.4986], ["Si", 0.8333, 0.3333, 0.4986], ["Si", 0.0, 0.6667, 0.4986], ["Si", 0.0, 0.1667, 0.4986], ["C", 0.1667, 0.6667, 0.4845], ["C", 0.3333, 0.0, 0.4845], ["C", 0.1667, 0.1667, 0.4845], ["C", 0.3333, 0.5, 0.4845], ["C", 0.5, 0.8333, 0.4845], ["C", 0.5, 0.3333, 0.4845], ["C", 0.6667, 0.6667, 0.4845], ["C", 0.8333, 0.0, 0.4845], ["C", 0.6667, 0.1667, 0.4845], ["C", 0.8333, 0.5, 0.4845], ["C", 0.0, 0.8333, 0.4845], ["C", 0.0, 0.3333, 0.4845], ["Si", 0.1667, 0.6667, 0.4425], ["Si", 0.3333, 0.0, 0.4425], ["Si", 0.1667, 0.1667, 0.4425], ["Si", 0.3333, 0.5, 0.4425], ["Si", 0.5, 0.8333, 0.4425], ["Si", 0.5, 0.3333, 0.4425], ["Si", 0.6667, 0.6667, 0.4425], ["Si", 0.8333, 0.0, 0.4425], ["Si", 0.6667, 0.1667, 0.4425], ["Si", 0.8333, 0.5, 0.4425], ["Si", 0.0, 0.8333, 0.4425], ["Si", 0.0, 0.3333, 0.4425], ["C", 1.0, 0.5, 0.4286], ["C", 0.1667, 0.8333, 0.4286], ["C", 0.0, 0.0, 0.4286], ["C", 0.1667, 0.3333, 0.4286], ["C", 0.3333, 0.6667, 0.4286], ["C", 0.3333, 0.1667, 0.4286], ["C", 0.5, 0.5, 0.4286], ["C", 0.6667, 0.8333, 0.4286], ["C", 0.5, 1.0, 0.4286], ["C", 0.6667, 0.3333, 0.4286], ["C", 0.8333, 0.6667, 0.4286], ["C", 0.8333, 0.1667, 0.4286], ["Si", 1.0, 0.5, 0.3864], ["Si", 0.1667, 0.8333, 0.3864], ["Si", 0.0, 0.0, 0.3864], ["Si", 0.1667, 0.3333, 0.3864], ["Si", 0.3333, 0.6667, 0.3864], ["Si", 0.3333, 0.1667, 0.3864], ["Si", 0.5, 0.5, 0.3864], ["Si", 0.6667, 0.8333, 0.3864], ["Si", 0.5, 1.0, 0.3864], ["Si", 0.6667, 0.3333, 0.3864], ["Si", 0.8333, 0.6667, 0.3864], ["Si", 0.8333, 0.1667, 0.3864], ["C", 0.1667, 0.6667, 0.3723], ["C", 0.3333, 0.0, 0.3723], ["C", 0.1667, 0.1667, 0.3723], ["C", 0.3333, 0.5, 0.3723], ["C", 0.5, 0.8333, 0.3723], ["C", 0.5, 0.3333, 0.3723], ["C", 0.6667, 0.6667, 0.3723], ["C", 0.8333, 0.0, 0.3723], ["C", 0.6667, 0.1667, 0.3723], ["C", 0.8333, 0.5, 0.3723], ["C", 0.0, 0.8333, 0.3723], ["C", 0.0, 0.3333, 0.3723], ["H", 0.1667, 0.6667, 0.3484], ["H", 0.3333, 0.0, 0.3484], ["H", 0.1667, 0.1667, 0.3484], ["H", 0.3333, 0.5, 0.3484], ["H", 0.5, 0.8333, 0.3484], ["H", 0.5, 0.3333, 0.3484], ["H", 0.6667, 0.6667, 0.3484], ["H", 0.8333, 0.0, 0.3484], ["H", 0.6667, 0.1667, 0.3484], ["H", 0.8333, 0.5, 0.3484], ["H", 0.0, 0.8333, 0.3484], ["H", 0.0, 0.3333, 0.3484], ["Si", 0.9959, 0.5007, 0.9994], ["Si", 0.1647, 0.8298, 0.9983], ["Si", 0.9977, 0.9998, 0.0007], ["Si", 0.1652, 0.3342, 0.0002], ["Si", 0.3335, 0.6675, 0.0001], ["Si", 0.3262, 0.1645, 0.9994], ["Si", 0.4976, 0.5003, 0.9994], ["Si", 0.6662, 0.8319, 0.0007], ["Si", 0.4986, 0.9979, 1.0], ["Si", 0.6642, 0.3305, 0.0009], ["Si", 0.8297, 0.6639, 0.9992], ["Si", 0.8301, 0.1636, 0.0002], ["C", 0.1655, 0.6648, 0.0137], ["C", 0.3311, 0.9992, 0.0127], ["C", 0.1635, 0.1665, 0.0144], ["C", 0.3321, 0.5002, 0.0138], ["C", 0.4995, 0.8327, 0.014], ["C", 0.4966, 0.3319, 0.013], ["C", 0.6644, 0.6651, 0.0138], ["C", 0.8312, 0.9984, 0.0145], ["C", 0.6645, 0.165, 0.0142], ["C", 0.8297, 0.4984, 0.0141], ["C", 0.9981, 0.8317, 0.0128], ["C", 0.9972, 0.333, 0.013], ["Si", 0.1664, 0.6662, 0.0558], ["Si", 0.3328, 0.9998, 0.0555], ["Si", 0.1661, 0.1665, 0.0562], ["Si", 0.3331, 0.5001, 0.056], ["Si", 0.4998, 0.8332, 0.0562], ["Si", 0.4992, 0.3331, 0.0558], ["Si", 0.6663, 0.6662, 0.056], ["Si", 0.8329, 0.9996, 0.0563], ["Si", 0.6662, 0.1663, 0.0562], ["Si", 0.8327, 0.4998, 0.0561], ["Si", 0.9997, 0.8328, 0.0555], ["Si", 0.9995, 0.3334, 0.0557], ["C", 0.1667, 0.5, 0.07], ["C", 0.3333, 0.8333, 0.07], ["C", 0.1667, 1.0, 0.07], ["C", 0.3333, 0.3333, 0.07], ["C", 0.5, 0.6667, 0.07], ["C", 0.5, 0.1667, 0.07], ["C", 0.6667, 0.5, 0.07], ["C", 0.8333, 0.8333, 0.07], ["C", 0.6667, 1.0, 0.07], ["C", 0.8333, 0.3333, 0.07], ["C", 0.0, 0.6667, 0.07], ["C", 0.0, 0.1667, 0.07], ["Si", 0.1667, 0.5, 0.1122], ["Si", 0.3333, 0.8333, 0.1122], ["Si", 0.1667, 1.0, 0.1122], ["Si", 0.3333, 0.3333, 0.1122], ["Si", 0.5, 0.6667, 0.1122], ["Si", 0.5, 0.1667, 0.1122], ["Si", 0.6667, 0.5, 0.1122], ["Si", 0.8333, 0.8333, 0.1122], ["Si", 0.6667, 1.0, 0.1122], ["Si", 0.8333, 0.3333, 0.1122], ["Si", 0.0, 0.6667, 0.1122], ["Si", 0.0, 0.1667, 0.1122], ["C", 0.1667, 0.6667, 0.1263], ["C", 0.3333, 0.0, 0.1263], ["C", 0.1667, 0.1667, 0.1263], ["C", 0.3333, 0.5, 0.1263], ["C", 0.5, 0.8333, 0.1263], ["C", 0.5, 0.3333, 0.1263], ["C", 0.6667, 0.6667, 0.1263], ["C", 0.8333, 0.0, 0.1263], ["C", 0.6667, 0.1667, 0.1263], ["C", 0.8333, 0.5, 0.1263], ["C", 0.0, 0.8333, 0.1263], ["C", 0.0, 0.3333, 0.1263], ["Si", 0.1667, 0.6667, 0.1684], ["Si", 0.3333, 0.0, 0.1684], ["Si", 0.1667, 0.1667, 0.1684], ["Si", 0.3333, 0.5, 0.1684], ["Si", 0.5, 0.8333, 0.1684], ["Si", 0.5, 0.3333, 0.1684], ["Si", 0.6667, 0.6667, 0.1684], ["Si", 0.8333, 0.0, 0.1684], ["Si", 0.6667, 0.1667, 0.1684], ["Si", 0.8333, 0.5, 0.1684], ["Si", 0.0, 0.8333, 0.1684], ["Si", 0.0, 0.3333, 0.1684], ["C", 1.0, 0.5, 0.1823], ["C", 0.1667, 0.8333, 0.1823], ["C", 0.0, 0.0, 0.1823], ["C", 0.1667, 0.3333, 0.1823], ["C", 0.3333, 0.6667, 0.1823], ["C", 0.3333, 0.1667, 0.1823], ["C", 0.5, 0.5, 0.1823], ["C", 0.6667, 0.8333, 0.1823], ["C", 0.5, 1.0, 0.1823], ["C", 0.6667, 0.3333, 0.1823], ["C", 0.8333, 0.6667, 0.1823], ["C", 0.8333, 0.1667, 0.1823], ["Si", 1.0, 0.5, 0.2245], ["Si", 0.1667, 0.8333, 0.2245], ["Si", 0.0, 0.0, 0.2245], ["Si", 0.1667, 0.3333, 0.2245], ["Si", 0.3333, 0.6667, 0.2245], ["Si", 0.3333, 0.1667, 0.2245], ["Si", 0.5, 0.5, 0.2245], ["Si", 0.6667, 0.8333, 0.2245], ["Si", 0.5, 1.0, 0.2245], ["Si", 0.6667, 0.3333, 0.2245], ["Si", 0.8333, 0.6667, 0.2245], ["Si", 0.8333, 0.1667, 0.2245], ["C", 0.1667, 0.6667, 0.2386], ["C", 0.3333, 0.0, 0.2386], ["C", 0.1667, 0.1667, 0.2386], ["C", 0.3333, 0.5, 0.2386], ["C", 0.5, 0.8333, 0.2386], ["C", 0.5, 0.3333, 0.2386], ["C", 0.6667, 0.6667, 0.2386], ["C", 0.8333, 0.0, 0.2386], ["C", 0.6667, 0.1667, 0.2386], ["C", 0.8333, 0.5, 0.2386], ["C", 0.0, 0.8333, 0.2386], ["C", 0.0, 0.3333, 0.2386], ["H", 0.1667, 0.6667, 0.2624], ["H", 0.3333, 0.0, 0.2624], ["H", 0.1667, 0.1667, 0.2624], ["H", 0.3333, 0.5, 0.2624], ["H", 0.5, 0.8333, 0.2624], ["H", 0.5, 0.3333, 0.2624], ["H", 0.6667, 0.6667, 0.2624], ["H", 0.8333, 0.0, 0.2624], ["H", 0.6667, 0.1667, 0.2624], ["H", 0.8333, 0.5, 0.2624], ["H", 0.0, 0.8333, 0.2624], ["H", 0.0, 0.3333, 0.2624], ["O", 0.1501, 0.8128, 0.6475], ["O", 0.6876, 0.8357, 0.6484], ["O", 0.5191, 0.6909, 0.9145], ["O", 0.3197, 0.4714, 0.8613], ["O", 0.257, 0.5584, 0.8086], ["Sc", 0.3237, 0.5078, 0.932], ["Ga", 0.8375, 0.1628, 0.7225], ["Ga", 0.4882, 0.8422, 0.9358], ["O", 0.9845, 0.147, 0.6966], ["O", 0.681, 0.3396, 0.6461], ["O", 0.9508, 0.8403, 0.8567], ["O", 0.6643, 0.0056, 0.9175], ["Ga", 0.6316, 0.7881, 0.8777], ["Ga", 0.0882, 0.443, 0.8298], ["O", 0.2863, 0.3295, 0.704], ["Sc", 0.4907, 0.3206, 0.9353], ["O", 0.1818, 0.6867, 0.758], ["Ga", 0.0049, 0.8288, 0.6721], ["O", 0.3083, 0.312, 0.9146], ["O", 0.6971, 0.002, 0.7], ["O", 0.0479, 0.2475, 0.8122], ["O", 0.3864, 0.8988, 0.8019], ["O", 0.5132, 0.2084, 0.6968], ["Sc", 0.8816, 0.2182, 0.7847], ["O", 0.8316, 0.8438, 0.7928], ["O", 0.1807, 0.1668, 0.7625], ["O", 0.5367, 0.679, 0.7025], ["O", 0.3121, 0.1738, 0.9628], ["O", 0.6074, 0.112, 0.8558], ["O", 0.782, 0.9804, 0.8655], ["Ga", 0.6779, 0.8699, 0.7792], ["Ga", 0.1694, 0.3864, 0.7245], ["Ga", 0.4287, 0.5691, 0.8268], ["Ga", 0.3707, 0.1933, 0.7596], ["O", 0.6347, 0.6707, 0.8472], ["Ga", 0.5185, 0.8426, 0.7097], ["O", 0.3469, 0.0113, 0.7504], ["O", 0.0584, 0.7104, 0.7004], ["Ga", 0.9418, 0.9782, 0.8823], ["O", 0.9976, 0.3143, 0.7464], ["O", 0.7096, 0.5066, 0.8135], ["Ga", 0.1603, 0.1841, 0.6761], ["O", 0.1433, 0.1113, 0.8685], ["Ga", 0.8279, 0.4938, 0.9349], ["Sc", 0.7898, 0.1645, 0.8802], ["O", 0.9662, 0.3342, 0.8635], ["Ga", 0.519, 0.0335, 0.7709], ["O", 0.985, 0.6181, 0.9107], ["Ga", 0.6788, 0.6742, 0.6749], ["O", 0.4506, 0.2694, 0.8578], ["O", 0.6609, 0.3203, 0.9635], ["Ga", 0.1439, 0.9606, 0.8474], ["Ga", 0.532, 0.349, 0.6686], ["O", 0.8141, 0.6499, 0.9627], ["Ga", 0.532, 0.3394, 0.8183], ["O", 0.8515, 0.8327, 0.6926], ["Ga", 0.1468, 0.6759, 0.9374], ["Sc", 0.1755, 0.8404, 0.7867], ["O", 0.1338, 0.6113, 0.8582], ["Ga", 0.2027, 0.8832, 0.7222], ["O", 0.2955, 0.9427, 0.8634], ["O", 0.3811, 0.3748, 0.8098], ["O", 0.5127, 0.9962, 0.9632], ["O", 0.8322, 0.1656, 0.6471], ["Ga", 0.1461, 0.176, 0.9414], ["O", 0.3152, 0.6646, 0.6487], ["O", 0.6307, 0.4982, 0.6974], ["Ga", 0.8386, 0.3289, 0.6638], ["Ga", 0.1718, 0.6557, 0.6724], ["O", 0.0115, 0.0037, 0.6482], ["Ga", 0.8136, 0.7206, 0.8256], ["O", 0.8155, 0.1474, 0.9636], ["O", 0.1935, 0.0038, 0.6911], ["O", 0.4738, 0.8028, 0.8577], ["O", 0.4968, 0.5042, 0.9622], ["O", 0.5164, 0.8573, 0.752], ["Ga", 0.1952, 0.218, 0.8028], ["O", 0.491, 0.192, 0.7921], ["O", 0.1709, 0.0247, 0.8091], ["Ga", 0.6644, 0.1633, 0.9393], ["O", 0.9859, 0.1178, 0.914], ["Ga", 0.2946, 0.7658, 0.8732], ["O", 0.9953, 0.0159, 0.964], ["O", 0.987, 0.5143, 0.9632], ["O", 0.8398, 0.6775, 0.6479], ["O", 0.8059, 0.3163, 0.9138], ["O", 0.5265, 0.5039, 0.6474], ["Ga", 0.8249, 0.9945, 0.9396], ["Ga", 0.8336, 0.9888, 0.6746], ["Ga", 0.9848, 0.9707, 0.7641], ["O", 0.8489, 0.029, 0.7561], ["O", 0.3222, 0.8028, 0.9136], ["O", 0.3528, 0.862, 0.6989], ["O", 0.4923, 0.0092, 0.6476], ["Ga", 0.4602, 0.1181, 0.8759], ["O", 0.9979, 0.4971, 0.6477], ["Ga", 0.533, 0.9521, 0.8298], ["O", 0.3454, 0.6751, 0.963], ["Ga", 0.6682, 0.3308, 0.7275], ["O", 0.1761, 0.3393, 0.9634], ["O", 0.6765, 0.0264, 0.8005], ["Ga", 0.866, 0.5258, 0.7909], ["Ga", 0.0232, 0.56, 0.7306], ["O", 0.1316, 0.5178, 0.7039], ["O", 0.1603, 0.5153, 0.9173], ["O", 0.6728, 0.8308, 0.9633], ["Ga", 0.3869, 0.0375, 0.676], ["O", 0.9244, 0.4027, 0.8051], ["O", 0.518, 0.3651, 0.7452], ["Ga", 0.6798, 0.6687, 0.936], ["O", 0.354, 0.1863, 0.6486], ["O", 0.5049, 0.1621, 0.9149], ["Ga", 0.4692, 0.4888, 0.7211], ["O", 0.5182, 0.7014, 0.7944], ["Ga", 0.0196, 0.486, 0.8895], ["Ga", 0.3444, 0.6588, 0.7722], ["O", 0.9838, 0.7079, 0.8073], ["O", 0.6883, 0.1823, 0.751], ["O", 0.8467, 0.4975, 0.7496], ["O", 0.6634, 0.4994, 0.9183], ["O", 0.3357, 0.5137, 0.7467], ["O", 0.7985, 0.8351, 0.9115], ["O", 0.0626, 0.8635, 0.7514], ["Ga", 0.2993, 0.3006, 0.872], ["O", 0.1668, 0.3139, 0.6479], ["O", 0.8196, 0.3255, 0.7034], ["O", 0.1666, 0.8206, 0.9625]]}, "definitions": "The barrier for holes is the channel's valence edge less the insulator's, and that for electrons is the insulator's conduction edge less the channel's. By our own rule, the glass's valence edge passes over one filled level for every 20 anions, which in oxides usually puts it 0.2 to 0.7 eV under the highest, and with nitrogen can put it further. Its conduction edge passes over up to as many empty levels that are spread over fewer than ten atoms.", "run_times": ["r²SCAN and HSE06 on the channel's crystal (8 atoms): 8 s on 16 vCPUs (Intel Xeon).", "melt, quench and vibrations of the glass with PET-MAD, 6 runs (125 atoms): 2,678 to 3,683 s each on 4 vCPUs (AMD EPYC).", "r²SCAN relaxation of the glass in the DFT code, 6 runs (125 atoms): 161 to 437 s each on 16 vCPUs (AMD EPYC, Intel Xeon).", "levels of the glass in the DFT code, once with HSE06 and twice with dielectric-dependent PBE0, 6 runs (125 atoms): 468 to 979 s each on 16 vCPUs (AMD EPYC, Intel Xeon).", "melt and quench of the insulator on the channel with PET-MAD, 10 runs (295 atoms): 1,251 to 1,801 s each on 16 vCPUs (AMD EPYC, Intel Xeon).", "r²SCAN relaxation of the stack in the DFT code, 10 runs (391 atoms): 218 to 850 s each on 16 vCPUs (Intel Xeon)."]}